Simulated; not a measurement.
{"formula": "Co3Al", "space_group": "Fm-3m", "property": "a calculation that gave no result", "of": {"calculation": "small strains"}, "method": {"name": "small strains, for the crystal as relaxed in r²SCAN", "program": "The DFT code for the ground state"}, "notes": ["The remaining notes are on the crystal's structure and ground state.", "r²SCAN puts the magnetic metals Cr, Fe and Co too low in energy beside many of their compounds, so one that has been made can seem unstable, most of all where that element is among its competing phases.", "r²SCAN can give a metal moments that are too large, or that the real one lacks, and can choose the wrong order."], "caution": "The crystal's structure or ground state is in some doubt; see the notes after the results.", "structure": {"cell": {"a": 5.656}, "sites": [["Co", "4a", 0, 0, 0], ["Co", "8c", 0.25, 0.25, 0.25], ["Al", "4b", 0.5, 0.5, 0.5]], "relaxed_in": "r²SCAN", "starting_structure": "a calculated one from the Alexandria database"}, "ground_state": {"method": "r²SCAN", "program": "dft", "energy_above_hull_meV_per_atom": 43, "magnetic_order": "ferromagnetic"}, "notes_on_the_results": {"notes": ["A strained cell's electrons did not reach self-consistency.", "The remaining notes are on the crystal's structure and ground state.", "Learned potentials relaxed some other structures of this formula and put them higher, and DFT didn't calculate them, so one may still be lower."]}, "run_times": {"this_calculation": ["r²SCAN relaxation in a fixed cell for the elastic constants (4 atoms, 19×19×19 k-mesh, spin-polarised, 3 steps): 1.8 min on 16 vCPUs (AMD EPYC).", "r²SCAN relaxation in a fixed cell for the elastic constants, with its SCF unconverged, 4 runs (4 atoms, 19×19×19 k-mesh, spin-polarised): 2.4 to 6.2 min each on 16 vCPUs (AMD EPYC), summing to 16 min.", "Together these used 4.7 vCPU-hours."]}}